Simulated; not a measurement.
{"material": "amorphous SiO₂/largely crystalline HfO₂ with an oxide layer of 50% Sn and 50% Sr", "family": "dipole layers between amorphous silica and largely crystalline hafnia", "design": {"dopant": "Sr", "codopant": "Sn", "share": 50}, "added_cations_1e14_per_cm2": {"Sn": 3.63, "Sr": 3.63}, "method": "Learned potentials made this structure. NEP89 quenched the two films, and PET-MAD relaxed them, and then, with every mass set to 25 u, melted the middle of the stack at 5000 K, held it at 3200 K for 4.5 ps, cooled it to 1400 K in 9 ps and then to 100 K, and relaxed it. r²SCAN at 500 eV (PAW, Γ point, dipole correction) then relaxed it for up to 12 steps, towards 0.12 eV/Å. Atoms tagged 0 stayed where the potentials put them, and those tagged 2 moved as one body. The undoped stacks' and crystalline oxides' values were calculated beforehand in the DFT code, with the same PAW files. A threshold shift is the vacuum step of a blank, which is the same stack with a layer of HfO₂, less this stack's.", "check_against_measurements": "This method missed its check: for six elements, differences between mean shifts were 0.32 V off, where 0.25 was allowed and predicting no change gives 0.44. That supports a large change's direction, and not its size. The other quantities are unchecked. No measured shift was compared for Sn. Measured with Sr alone, in other stacks: the most negative of five caps of unknown dose (Kirsch et al., Applied Physics Letters, 2008), whose shifts were 0.25 to 0.6 V in size (Sivasubramani et al., VLSI Symposium 2007).", "limits": "There is no silicon channel, gate metal or fixed charge, and the layer was put at the interface by hand. The potentials have no explicit long-range electrostatics. PET-MAD's energies favour large dipoles more than r²SCAN's do, so it probably exaggerates differences between layers. The slab's free faces can set its gap. The melt's height is fixed by an assumed volume for each oxide, which the added thickness mostly repeats.", "note": "This is one small glass. Its step scatters from glass to glass by 0.6 to 1.2 V, depending on the layer, so only the mean of many is a prediction. A state's shares are as the DFT code divides it among the atoms, and another division would give other shares.", "zero_of_the_shifts": "The blank only adds HfO₂ to HfO₂, which should shift nothing, yet its vacuum step lies 0.26 ± 0.05 V from that of the stack with no layer, for an unknown cause. So the zero of these shifts is unsure by about that much, and those from the blank were mostly more negative than the measured ones.", "threshold_shift_of_all_cells_V": {"mean": -0.624, "standard_error": 0.077, "cells": 123, "mean_from_the_stack_with_no_layer": -0.378}, "r2SCAN": {"vacuum_step_hafnia_less_silica_eV": -1.383, "slab_gap_eV": 3.222, "highest_filled_state_shares": {"O": 0.95, "Si": 0.0, "Hf": 0.05, "Sr": 0.0, "Sn": 0.0}, "lowest_empty_state_shares": {"O": 0.59, "Si": 0.01, "Hf": 0.09, "Sr": 0.02, "Sn": 0.28}, "threshold_shift_V": 0.357, "largest_force_left_eV_per_angstrom": 0.1, "dopants": {"Sn": {"effective_coordination_number": 5.02, "oxygen_bond_angstrom": 2.026, "share_of_its_oxygens_on_Si": 0.19, "share_of_its_oxygens_on_Hf": 0.69}, "Sr": {"effective_coordination_number": 5.84, "oxygen_bond_angstrom": 2.605, "share_of_its_oxygens_on_Si": 0.48, "share_of_its_oxygens_on_Hf": 0.52}}, "Si_O_Si_bridges": 44, "oxygens_on_one_Si": 8, "O_O_bonds": 0}, "structure_from_the_learned_potentials": {"cell_angstrom": [10.5, 10.5, 29.0], "elements": "O Si O Si O O O O O O Si O Si O O O O Si O Si O O O Si O O Si O O O O Si Si Si O O Si O Si O O O O O O O Si Si Si O Si O Si Si O Si O O O O Si O Si Si O O O O O O Si O O Hf O O O O O O O Hf O O Hf O O Hf Hf Hf Hf O O O O O Hf O O O O O Hf O Hf Hf Hf O Hf O Hf Hf O O O Hf O Hf Hf O O O O Hf O O O O O O Hf O O Hf O O Hf O O Hf Hf O O O Sr O O O O Sr O O O O Sr Sn Sr O Sn O Sn O O Sn", "tags": "10001100010110110101101110011001111100011100111000100111100001000000010011211212221112221112221121211221212112211211211221221222211222112112221111111111111111111111", "positions_angstrom": [[2.107, 5.195, 10.376], [8.499, 0.38, 6.354], [6.005, 5.307, 7.946], [9.253, 5.872, 6.889], [8.149, 4.166, 12.429], [6.766, 3.85, 10.077], [2.183, 1.842, 8.135], [8.112, 10.235, 7.797], [0.698, 2.908, 6.214], [6.24, 8.956, 9.162], [9.8, 2.844, 7.061], [10.335, 6.548, 10.536], [0.991, 1.716, 9.227], [5.594, 0.103, 7.328], [3.209, 3.353, 12.082], [8.92, 0.687, 11.144], [1.512, 9.627, 7.803], [6.43, 8.378, 10.658], [10.091, 1.973, 8.398], [9.16, 7.359, 9.752], [4.232, 3.888, 9.587], [7.318, 10.379, 5.342], [5.834, 4.271, 12.829], [2.908, 3.798, 10.576], [6.707, 0.98, 9.657], [7.854, 5.862, 6.057], [1.434, 7.113, 6.04], [0.12, 9.556, 12.372], [2.913, 8.652, 9.702], [1.994, 0.681, 5.774], [9.397, 4.352, 7.428], [3.398, 9.436, 13.883], [10.088, 10.037, 10.957], [7.232, 4.381, 13.815], [2.68, 8.082, 14.434], [4.962, 7.845, 11.172], [5.011, 2.874, 6.139], [5.503, 6.865, 5.839], [4.252, 7.87, 5.847], [6.848, 9.673, 11.588], [3.129, 9.62, 12.214], [0.783, 0.426, 10.202], [9.069, 6.907, 8.152], [4.816, 9.271, 5.131], [9.59, 8.923, 9.882], [2.302, 7.275, 11.731], [6.81, 3.544, 11.68], [2.5, 8.381, 8.195], [2.096, 2.129, 6.53], [8.59, 2.023, 6.332], [3.384, 8.336, 11.208], [5.71, 4.23, 5.558], [5.738, 3.947, 8.822], [1.189, 6.095, 11.368], [6.723, 1.935, 11.956], [7.31, 0.676, 11.146], [0.853, 5.592, 12.838], [1.685, 7.072, 7.659], [0.053, 6.23, 5.921], [9.991, 10.393, 6.048], [1.025, 9.971, 6.273], [7.668, 7.29, 10.517], [6.66, 10.376, 8.509], [6.28, 5.552, 6.345], [3.852, 8.416, 7.313], [5.303, 1.534, 5.257], [3.381, 3.003, 6.105], [5.571, 2.79, 7.684], [1.128, 8.597, 5.445], [7.386, 3.06, 14.684], [5.718, 0.02, 5.704], [2.946, 6.941, 5.354], [2.76, 2.876, 18.203], [4.83, 9.18, 18.523], [6.532, 9.234, 22.049], [1.559, 5.786, 15.9], [0.08, 3.033, 18.919], [6.529, 3.988, 22.051], [5.063, 0.974, 15.489], [8.282, 3.662, 23.862], [8.281, 8.913, 23.862], [4.779, 5.102, 22.344], [7.296, 2.529, 17.886], [1.392, 0.439, 20.133], [9.956, 1.319, 19.757], [10.03, 9.236, 22.046], [1.288, 1.219, 23.809], [8.28, 10.351, 22.336], [0.993, 4.165, 17.066], [1.308, 9.514, 18.236], [8.777, 3.921, 18.459], [10.033, 1.261, 21.855], [4.782, 1.219, 23.808], [3.028, 3.989, 22.051], [4.963, 2.597, 19.593], [1.093, 8.527, 16.563], [4.782, 10.35, 22.337], [4.643, 0.096, 20.172], [1.279, 3.66, 23.869], [9.704, 3.646, 16.62], [0.744, 8.177, 19.562], [6.531, 6.512, 21.86], [3.03, 7.766, 23.441], [8.268, 0.088, 20.175], [3.03, 2.513, 23.436], [3.181, 1.471, 19.704], [10.031, 2.515, 23.437], [1.357, 5.573, 20.274], [2.849, 7.281, 16.388], [1.276, 8.913, 23.863], [1.28, 5.1, 22.344], [10.014, 6.649, 19.786], [6.259, 0.077, 18.173], [3.033, 1.266, 21.849], [10.212, 0.194, 18.104], [3.063, 6.625, 19.78], [4.776, 3.66, 23.865], [6.607, 6.64, 19.686], [3.302, 1.646, 16.281], [10.034, 3.985, 22.05], [8.274, 1.223, 23.806], [3.184, 5.6, 18.0], [1.287, 6.472, 23.813], [1.279, 10.352, 22.336], [8.296, 7.722, 19.591], [3.035, 6.516, 21.857], [3.029, 9.24, 22.054], [10.03, 6.511, 21.859], [8.282, 6.471, 23.815], [8.254, 5.245, 20.138], [6.696, 1.401, 19.66], [6.529, 1.262, 21.85], [4.782, 8.909, 23.862], [6.532, 7.763, 23.441], [6.466, 5.212, 17.933], [10.097, 5.575, 18.143], [10.031, 7.768, 23.438], [4.712, 5.279, 20.111], [8.33, 2.595, 20.013], [6.529, 2.514, 23.434], [8.282, 5.101, 22.342], [4.781, 6.469, 23.819], [6.222, 7.733, 17.981], [3.048, 0.303, 17.95], [0.263, 7.681, 14.1], [2.764, 0.286, 14.588], [4.864, 7.82, 20.065], [4.475, 6.191, 15.651], [4.835, 3.113, 16.59], [8.305, 9.297, 17.696], [2.039, 2.991, 15.6], [1.61, 2.755, 10.3], [7.359, 5.665, 14.736], [2.987, 8.131, 18.362], [3.056, 4.879, 13.967], [6.654, 2.028, 16.112], [1.778, 1.33, 12.52], [7.597, 0.291, 15.728], [6.316, 6.496, 16.243], [7.309, 8.117, 15.631], [6.017, 9.626, 15.363], [5.0, 9.25, 13.768], [4.475, 8.896, 16.488], [4.581, 4.142, 18.312]]}, "structure_after_r2SCAN": {"cell_angstrom": [10.5, 10.5, 29.0], "elements": "O Si O Si O O O O O O Si O Si O O O O Si O Si O O O Si O O Si O O O O Si Si Si O O Si O Si O O O O O O O Si Si Si O Si O Si Si O Si O O O O Si O Si Si O O O O O O Si O O Hf O O O O O O O Hf O O Hf O O Hf Hf Hf Hf O O O O O Hf O O O O O Hf O Hf Hf Hf O Hf O Hf Hf O O O Hf O Hf Hf O O O O Hf O O O O O O Hf O O Hf O O Hf O O Hf Hf O O O Sr O O O O Sr O O O O Sr Sn Sr O Sn O Sn O O Sn", "tags": "10001100010110110101101110011001111100011100111000100111100001000000010011211212221112221112221121211221212112211211211221221222211222112112221111111111111111111111", "positions_angstrom": [[2.27, 5.307, 10.386], [8.499, 0.38, 6.354], [6.005, 5.307, 7.946], [9.253, 5.872, 6.889], [8.482, 4.174, 12.092], [6.791, 3.815, 10.035], [2.183, 1.842, 8.135], [8.112, 10.235, 7.797], [0.698, 2.908, 6.214], [6.26, 8.946, 9.148], [9.8, 2.844, 7.061], [10.438, 6.546, 10.516], [1.004, 1.776, 9.231], [5.594, 0.103, 7.328], [3.354, 3.353, 11.989], [9.059, 0.709, 11.071], [1.512, 9.627, 7.803], [6.528, 8.361, 10.627], [10.091, 1.973, 8.398], [9.251, 7.364, 9.746], [4.238, 3.918, 9.52], [7.318, 10.379, 5.342], [6.244, 4.334, 12.83], [2.949, 3.842, 10.524], [6.743, 0.983, 9.656], [7.854, 5.862, 6.057], [1.434, 7.113, 6.04], [0.321, 9.646, 12.359], [2.963, 8.644, 9.686], [1.994, 0.681, 5.774], [9.397, 4.352, 7.428], [3.91, 9.673, 13.689], [10.239, 10.064, 10.945], [7.799, 4.548, 13.567], [3.294, 8.278, 14.244], [5.052, 7.837, 11.163], [5.011, 2.874, 6.139], [5.503, 6.865, 5.839], [4.252, 7.87, 5.847], [7.069, 9.645, 11.496], [3.387, 9.76, 12.087], [0.909, 0.477, 10.192], [9.069, 6.907, 8.152], [4.816, 9.271, 5.131], [9.719, 8.918, 9.902], [2.36, 7.395, 11.765], [7.045, 3.524, 11.604], [2.5, 8.381, 8.195], [2.096, 2.129, 6.53], [8.59, 2.023, 6.332], [3.487, 8.392, 11.178], [5.71, 4.23, 5.558], [5.738, 3.947, 8.822], [1.294, 6.149, 11.372], [6.926, 1.933, 11.956], [7.454, 0.673, 11.091], [1.036, 5.609, 12.833], [1.685, 7.072, 7.659], [0.053, 6.23, 5.921], [9.991, 10.393, 6.048], [1.025, 9.971, 6.273], [7.757, 7.274, 10.489], [6.66, 10.376, 8.509], [6.28, 5.552, 6.345], [3.852, 8.416, 7.313], [5.303, 1.534, 5.257], [3.381, 3.003, 6.105], [5.571, 2.79, 7.684], [1.128, 8.597, 5.445], [8.144, 3.339, 14.527], [5.718, 0.02, 5.704], [2.946, 6.941, 5.354], [3.574, 3.133, 17.933], [5.67, 9.435, 18.18], [7.406, 9.511, 21.72], [2.347, 5.99, 15.648], [0.892, 3.31, 18.587], [7.404, 4.264, 21.722], [5.762, 1.213, 15.154], [9.156, 3.938, 23.533], [9.156, 9.189, 23.534], [5.654, 5.378, 22.015], [8.133, 2.733, 17.564], [2.238, 0.708, 19.816], [10.795, 1.592, 19.432], [10.905, 9.512, 21.717], [2.162, 1.496, 23.48], [9.154, 10.627, 22.007], [1.757, 4.368, 16.804], [2.13, 9.757, 17.979], [9.554, 4.183, 18.123], [10.908, 1.537, 21.526], [5.656, 1.496, 23.48], [3.902, 4.265, 21.722], [5.82, 2.851, 19.278], [1.791, 8.69, 16.388], [5.656, 10.626, 22.008], [5.524, 0.355, 19.841], [2.153, 3.936, 23.54], [10.478, 3.874, 16.304], [1.616, 8.439, 19.34], [7.405, 6.788, 21.531], [3.904, 8.042, 23.112], [9.123, 0.357, 19.833], [3.904, 2.789, 23.107], [4.04, 1.719, 19.395], [10.905, 2.791, 23.108], [2.227, 5.82, 19.932], [3.62, 7.485, 16.129], [2.151, 9.189, 23.534], [2.155, 5.376, 22.015], [10.868, 6.91, 19.454], [7.087, 0.346, 17.792], [3.908, 1.542, 21.52], [11.046, 0.459, 17.787], [3.918, 6.898, 19.472], [5.651, 3.936, 23.536], [7.478, 6.908, 19.341], [4.047, 1.883, 16.004], [10.908, 4.261, 21.721], [9.148, 1.499, 23.478], [4.076, 5.879, 17.707], [2.161, 6.748, 23.484], [2.154, 10.628, 22.007], [9.162, 7.987, 19.186], [3.91, 6.792, 21.528], [3.904, 9.516, 21.725], [10.905, 6.788, 21.53], [9.157, 6.748, 23.486], [9.11, 5.524, 19.816], [7.545, 1.642, 19.33], [7.403, 1.538, 21.522], [5.656, 9.185, 23.534], [7.406, 8.04, 23.112], [7.309, 5.453, 17.59], [10.912, 5.834, 17.806], [10.905, 8.044, 23.11], [5.585, 5.541, 19.796], [9.16, 2.871, 19.694], [7.403, 2.79, 23.105], [9.157, 5.378, 22.013], [5.655, 6.745, 23.49], [7.073, 7.98, 17.615], [3.897, 0.54, 17.656], [0.798, 7.743, 14.074], [3.324, 0.504, 14.451], [5.75, 8.087, 19.723], [5.221, 6.424, 15.314], [5.623, 3.324, 16.326], [9.139, 9.57, 17.261], [2.771, 3.213, 15.335], [1.59, 2.886, 10.262], [8.018, 5.93, 14.32], [3.817, 8.402, 18.077], [3.679, 5.031, 13.703], [7.372, 2.195, 15.846], [1.861, 1.452, 12.583], [8.301, 0.514, 15.284], [7.06, 6.76, 15.885], [8.025, 8.37, 15.201], [6.705, 9.862, 14.939], [5.496, 9.558, 13.462], [5.269, 9.104, 16.167], [5.423, 4.395, 18.019]]}, "run_times": ["melt and quench of 2 cells with the learned potential PET-MAD, 64 runs (164 atoms): 2,154 to 6,388 s each on 4 vCPUs (AMD EPYC, Intel Xeon).", "r²SCAN relaxation, 127 runs (164 atoms): 113 to 1,072 s each on 16 vCPUs (AMD EPYC, Intel Xeon).", "HSE06 single point, 3 runs (164 atoms): 432 to 1,224 s each on 16 vCPUs (AMD EPYC, Intel Xeon)."]}